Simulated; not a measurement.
{"formula": "Cs2Co3F8", "space_group": "C2/m", "property": "magnetic ordering temperature, exchange couplings and magnons", "method": {"name": "r²SCAN+U (U = 2.3 eV on Co) fit to collinear orders' energies, with a classical Monte Carlo", "program": "The DFT code and UppASD 6.0.2", "known_error": "On oxides and fluorides with a U it was mostly too low, and came within a quarter of the measured ordering temperature for 7 of 9 in our first test but only 1 of 11 in a second, where it gave 0.1 to 2 times the measured one, and it was far too high for a ferromagnetic iodide."}, "notes": ["These values belong to the calculated collinear order, which may well not be the real one, and another order would have others.", "The couplings are from the energies of collinear orders, with the relaxed crystal held. 22 runs were made, in cells of up to 26 atoms. The k-meshes have 24 to 48 points.", "The model leaves out anisotropy, which can hold a collinear order against a small gain.", "The Curie–Weiss temperature is much rougher than an ordering temperature, and can have the wrong sign where couplings compete.", "A coupling's neighbours are the number of such pairs that an atom of its first site has, on average.", "With the same couplings, quantum spins S would have mean-field and Curie–Weiss temperatures (S + 1)/S times as large as these classical ones.", "With a U the couplings and magnons may still be too strong. Classical spins order too low, which can hide that in the temperature.", "An element's sites are numbered as they come in the structure.", "The remaining notes are on the crystal's structure and ground state.", "In our tests on five chlorides and bromides, the gap in r²SCAN with a U was up to 1.5 eV too narrow. We have tested no fluoride, whose gap may be several eV too narrow.", "r²SCAN+U can choose the wrong magnetic order, or give one to a crystal that really has none."], "caution": "Some of these results are doubtful; see the notes after them.", "values": {"curie_temperature_K": null, "mean_field_temperature_K": null, "curie_weiss_temperature_K": 3.6, "model_keeps_the_order": false, "magnon_bandwidth_meV": null, "mean_spins_with_what_they_induce_μB": {"Co1": 3.0, "Co2": 3.0}, "chief_couplings": [{"pair": "Co2–Co2", "distance_Å": 3.15, "neighbours": 1, "J_meV": 0.4}, {"pair": "Co2–Co2", "distance_Å": 3.25, "neighbours": 1, "J_meV": 0.78}, {"pair": "Co2–Co2", "distance_Å": 5.5, "neighbours": 2, "J_meV": 0.02}, {"pair": "Co2–Co2", "distance_Å": 6.4, "neighbours": 2, "J_meV": -0.07}, {"pair": "Co2–Co2", "distance_Å": 6.4, "neighbours": 2, "J_meV": -0.04}, {"pair": "Co2–Co2", "distance_Å": 7.37, "neighbours": 2, "J_meV": 0.0}, {"pair": "Co1–Co2", "distance_Å": 3.2, "neighbours": 4, "J_meV": 0.11}, {"pair": "Co1–Co2", "distance_Å": 5.51, "neighbours": 4, "J_meV": -0.01}, {"pair": "Co1–Co2", "distance_Å": 6.77, "neighbours": 4, "J_meV": 0.0}]}, "structure": {"cell": {"a": 13.778, "b": 6.407, "c": 5.502, "beta": 107.98}, "sites": [["Cs", "4i", 0.2757, 0, 0.8171], ["Co", "2a", 0, 0, 0], ["Co", "4h", 0, 0.254, 0.5], ["F", "4i", 0.0812, 0, 0.4], ["F", "4i", 0.4074, 0, 0.5128], ["F", "8j", 0.0786, 0.2179, 0.8746]], "relaxed_in": "r²SCAN+U (U = 2.3 eV on Co)", "starting_structure": "a calculated one from the Alexandria database"}, "ground_state": {"method": "r²SCAN+U", "program": "dft", "energy_above_hull_meV_per_atom": 44, "magnetic_order": "ferromagnetic", "kind_of_order_is_decided_in_this_method": false}, "notes_on_the_results": {"notes": ["They are fitted to E = −Σ J e·e over pairs of unit vectors, so a positive J favours parallel spins. There are 13 couplings, out to 7.4 Å, which take in those of longer bonds. Of the couplings, 4 are too small to tell from none, and taken as none. The fit misses the energies by 0.00 meV per spin, where those energies span 0.95 meV per spin.", "All of one atom's couplings add up to: Co1 +0.39, Co2 +1.20 meV.", "Cooled in UppASD, the model ends in another collinear order, 0.01 meV per spin below this order. That gain is 1.3% of the cooled state's energy. In that state the Co1–Co2 pairs at 6.77 Å that are parallel in this order have a mean cosine of −1.00, and the Co2–Co2 pairs at 7.37 Å that are parallel in this order have a mean cosine of −1.00.", "In a classical Monte Carlo (UppASD) the cooled state orders at 0.67 K, against 4.7 K in mean field. Since that state isn't the collinear order that was calculated, neither of its temperatures is given as a value. In two directions or three the order has next to no stiffness against a slow twist, since its couplings are weak there, or cancel. The Monte Carlo's figure then rests on what little holds the order together, and on the shape of the sample that was simulated, so it isn't given as a value. Whether and where the real crystal orders would also depend on quantum fluctuations and on the anisotropy, which is left out.", "The remaining notes are on the crystal's structure and ground state.", "The magnetic order is undecided, since the lowest states are too close to rank with confidence."]}, "run_times": {"this_property": ["r²SCAN+U single point, 19 runs (26 atoms, spin-polarised): from 10 s to 43 s (both of those: 24 k-points) on 16 vCPUs, summing to 6.1 min.", "r²SCAN+U single point, 3 runs (13 atoms, 48 k-points, spin-polarised): 23 to 38 s each on 4 vCPUs (Intel Xeon), summing to 95 s.", "UppASD, classical Heisenberg Monte Carlo temperature scan with the model's ground state (3 spins and 22 couplings per cell, supercells of some thousands of spins): 36 s on 16 vCPUs (AMD EPYC).", "Together these used 1.9 vCPU-hours."]}}